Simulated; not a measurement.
{"formula": "Y2O2S", "space_group": "P-3m1", "property": "point defect", "of": {"defect": "Zr on Y's site"}, "method": {"name": "r²SCAN supercell at one k-point, searched from several starting structures in PBEsol, corrected for its size, and set against HSE06's band edges", "program": "VASP 6.6.1, with our DFT code for the band edges and the permittivity, and pydefect 0.10.1 for the correction"}, "notes": ["Charges from +1 to −1 were calculated, in a supercell of 60 atoms whose images lie 10.1 Å apart. There, at one mean-value k-point, away from Γ, VASP relaxed eleven defect structures with PBEsol, and then, with r²SCAN, the best at each charge that the defect held. A relaxation stops, often at its first step in the second functional, once it is predicted to gain under 4 meV more in the first or 8 meV in the second, and that gain is counted. One that runs out of steps may have up to 50 meV left. The size correction (after Kumagai and Oba) uses a static permittivity of 13.1 to 13.6 by axis.", "Where Zr has a partly filled d or f shell, its levels are less sure, since r²SCAN misplaces such a shell.", "Each charge's spin was chosen at a k-point that splits degenerate levels, and in PBEsol unless another came close there, so a higher one may be the true one. Only the nearest neighbours are listed, so longer bonds may be left out. HSE06 often makes so wide a gap too narrow, by a few tenths of an eV or, in the widest, by over 2 eV, so levels may lie further from one edge or both than is given, and one just inside the true gap may be missed. The edges' error also passes into the formation energies of charged states, and of those with a shallow or localised carrier.", "The remaining notes are on the crystal's structure and ground state.", "The gap in r²SCAN is typically 20 to 30% too narrow, by our tests."], "caution": "Some of these results are doubtful; see the notes after them.", "structure": {"cell": {"a": 3.792, "c": 6.6}, "sites": [["Y", "2d", "1/3", "2/3", 0.2831], ["O", "2d", "1/3", "2/3", 0.6292], ["S", "1a", 0, 0, 0]], "relaxed_in": "r²SCAN", "starting_structure": "a calculated one from the Materials Project"}, "values": {"host_band_gap_eV": 4.14, "stable_charges": [1, 0, -1], "transition_levels": [{"charges": "+1/0", "above_valence_band_eV": 3.5, "below_conduction_band_eV": 0.64, "kind": "electron localised at the defect"}, {"charges": "0/-1", "above_valence_band_eV": null, "below_conduction_band_eV": null}], "formation_energy_with_fermi_level_at_valence_band_top_eV": {"+1": -2.68, "0": 0.82, "-1": 4.94}, "formation_energy_with_fermi_level_in_mid_gap_eV": -0.61, "growth_for_these_energies": {"favours_the_defect": "most", "chemical_potentials_from_elements_at_0_K_eV": {"Zr": -0.83, "Y": -2.15}, "in_equilibrium_with": ["solid ZrO₂ from the Materials Project", "solid ZrS (structure by analogy)"]}, "unpaired_electrons": {"+1": 0, "0": 1, "-1": 0}, "capture_of_a_carrier": {"charge_before": 0, "captures": "hole", "zero_phonon_line_eV": 3.49, "relaxation_energy_eV": 0.87, "mean_phonon_energy_meV": 55, "huang_rhys_factor": 15.6, "classical_barrier_to_nonradiative_capture_eV": 1.99, "emission_peak_if_radiative_eV": 2.63, "emission_width_at_300_K_eV": 0.58}}, "ground_state": {"method": "r²SCAN", "program": "our DFT code", "energy_above_hull_meV_per_atom": 0, "magnetic_order": "none"}, "notes_on_the_results": {"notes": ["Aligned by the mean electrostatic potential, HSE06's valence-band top lies 0.45 eV below r²SCAN's, and its conduction-band bottom 0.27 eV above r²SCAN's, whose gap is 3.42 eV with the supercell's settings. Unless it is said below, a deep level stays put while those edges move, so its depth changes by that edge's shift.", "At the level (+1/0) the electron is localised on a single Zr (one with 4 O and 3 S neighbours). Its energy is taken from the orbital that it fills, in the distorted cell with that orbital empty, since r²SCAN would spread it out, and moves with the conduction-band bottom from r²SCAN to HSE06. The level (0/−1) isn't settled, since if the localised electron comes out too deep, it comes out too near the conduction band. The crossing (+1/−1) doesn't depend on that, and lies 3.81 eV above the valence-band top.", "At a charge of +1, it has 4 O at 2.09 to 2.15 Å and 3 S at 2.86 Å, where Y had 4 O at 2.27 Å and 3 S at 2.88 Å. At a charge of −1, it has 4 O at 2.11 to 2.35 Å and 3 S at 2.75 to 3.01 Å, where Y had 4 O at 2.27 Å and 3 S at 2.88 Å, and lies 0.3 Å off the site. At a charge of 0 the defect has the localised electron. 57% of its orbital is on one Zr. The Zr's 4 bonds to O, of 2.09 to 2.15 Å, lengthen by between 0.05 and 0.16 Å, and its 3 bonds to S, of 2.86 Å, change by between −0.09 and +0.06 Å.", "At a charge of 0 the defect can capture a hole from the valence-band top, which frees 3.49 eV. The atoms then move, by 1.9 amu^½ Å in mass-weighted distance, and give 0.87 eV to phonons, so the emission peaks at 2.63 eV. Of that relaxation, 0.27 eV is the correction for the cell's size, mostly for the ions' polarisation beyond it. The motion and its forces are only those within the cell. By the forces that set off that motion, the phonons' mean energy is 55 meV, and so the Huang–Rhys factor is 16. That makes the band 0.52 eV wide at half its height in the cold, and 0.58 eV at 300 K. The two states' parabolas cross 2.0 eV up, which is the classical barrier to capture without light. Any error in HSE06's gap passes into these energies. Stiff modes rule the phonons' mean energy, so the Huang–Rhys factor is a lower bound. This isn't the light of a transition within Zr's own d or f shells, which wasn't calculated. In our tests in GaN, this method's emission peaks were 0.15 to 0.9 eV too low.", "Whether the perfect crystal traps an electron as deeply isn't known.", "These numbers aren't settled, and are only for information. Counted from the valence-band top, the runs put the level (0/−1) at 4.12 eV.", "O₂ is taken as no richer than at 1000 K and 1 bar, and all else is at 0 K. With the Fermi level less than 2.68 eV above the valence-band top its energy is below zero, so it would form until it had pushed the Fermi level back."], "on_the_method": {"known_error": "Twenty donors' levels were 0.15 eV from measured ones on average, but the seven deeper than 0.1 eV were 0.4 off and the worst 1.4; formation energies were 0.5 eV off for Schottky and Frenkel pairs, nearly all in halides, and a like calculation of neutral oxygen vacancies was 0.8 eV off."}}, "run_times": {"this_property": ["Our DFT code, r²SCAN single point (5 atoms, 144 k-points): 5 s on 4 vCPUs (Intel Xeon).", "Our DFT code, HSE06 single point with band energies (5 atoms, 75 k-points, bands at 3 k-points): 10 s on 16 vCPUs (AMD EPYC).", "Our DFT code, r²SCAN single point with band energies (5 atoms, 288 k-points, bands at 4 k-points): 6 s on 4 vCPUs (AMD EPYC).", "Our DFT code, r²SCAN DFPT Γ-point phonons, permittivity and Born charges with their ground state (5 atoms, 144 k-points, further k-points of its own for the field's response): 19 s on 4 vCPUs (AMD EPYC).", "pydefect, finite-size charge corrections, 18 runs: 2 to 4 s each on 4 vCPUs (Intel Xeon), summing to 44 s.", "Its runs, timed or not, include those on the perfect crystal, and any on an element, but not those behind its hull of competing phases."]}}